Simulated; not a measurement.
{"step": "CHCHCHCHCHCH* → CHCHCHCHCCH* + H*", "face": "W(110)", "about": "Part of a network of reactions for the thermal atomic layer deposition of W on itself. The slab was cut from the crystal at rev-vdW-DF2's lattice (a = 3.172 Å), and is 6.7 Å thick, with its lowest 50% of atoms held. In rev-vdW-DF2's tests of this slab with Cl, CO and an adatom, a finer k-mesh than the energies' moved an energy of adsorption by up to 0.04 eV (2.1%), a wider cell (where the site was the same) by 0.010 eV (0.5%), and more held layers by 0.02 eV (0.8%), where the percentages are of those energies' mean size.", "method": "Plane-wave PAW DFT in our DFT code. rev-vdW-DF2 made the structures and vibrations, from starts that learned potentials proposed, and r²SCAN+rVV10, optB88-vdW and RPBE are single points on those structures. optB88-vdW is close kin to rev-vdW-DF2, so their agreement shows little, and RPBE has no dispersion, so it binds large fragments too weakly. A star marks what is adsorbed. Each fragment is alone in its cell on a clean face, where a film that grows is crowded and rough. Energies are electronic, with no zero-point energy unless they say so. The slab is W64, with its lowest 32 atoms held, in a cell of 1.14 nm² by 22.5 Å, with a dipole correction. Its k-mesh is 3×3 for structures and 3×3 for energies, which are extrapolated from a Gaussian smearing of 0.2 eV. Each energy had a search for lower electronic states. rev-vdW-DF2's also tested for a magnet, and the other methods have spin only where it found one. Wavenumbers are with the slab held still, so by the reduced mass the stretch of a bond to one of its atoms is too low, by up to about half where that atom is much the lighter. Reactants and products are each at their lowest found, and apart, from runs that aren't among those timed here. Atoms count as bonded within 1.22 times the sum of their covalent radii plus 0.1 Å, and hollows of different stacking aren't told apart.", "search": "The learned potential PET-MAD began 18 scans and 40 guesses with the bonds half made, and refined the lowest, which it also tried at 24 other places. Another learned potential climbed from 32 copies of the lowest tops. DFT tried 4 of the lowest paths, and a lower one may exist. Moves between sites and conformers are taken to be faster than the step. One calculator jumped between all these structures, which is the likely cause of any warning on its trajectory's energy.", "known_errors": ["Against 15 barriers of small molecules on Ru, Rh, Ir and NiAl, derived from measurements (three are those of functionals that match molecular beams, one of them RPBE), the mean absolute error was 0.41 eV (46% of the mean size) in rev-vdW-DF2, 0.50 (55%) in r²SCAN+rVV10, 0.35 (39%) in optB88-vdW and 0.16 (18%) in RPBE. On average rev-vdW-DF2 put the 7 from the gas 0.56 eV (77%) too low, the 5 splittings on the surface 0.29 eV (31%) too low and the 3 recombinations 0.28 eV (22%) too high. In rev-vdW-DF2, 29 differences between them of over 0.2 eV (0.87 on average) were 58% off, and 86% had the right sign. So rev-vdW-DF2 missed our pass mark (0.2 eV and 25%, with differences under 50% off and 85% right in sign). RPBE met it. Trends between faces are barely tested. No measured case had a halogen, a precursor or a large ligand, or was on Mo or a silicide.", "A random 162 steps were searched again on PET-MAD alone, about three times as hard and from another seed. In rev-vdW-DF2 its top was over 0.1 eV lower (about 14% of a typical barrier) in 24, and that much higher in 11. Only 10 of the lower ones were converged saddles that lead to the products, and those were at most 0.5 eV lower.", "As a test of the program alone, VASP made r²SCAN+rVV10 single points on the same structures for 1099 steps of smaller fragments without spin. Its barriers differed from our DFT code's by a mean 0.004 eV (0.6% of their mean size), and by at most 0.03."], "outcome": "The top is a saddle that was converged on DFT's forces, with a negative curvature along its mode. DFT relaxations from its two sides gave the structures before and after it. Those could stop at 0.05 eV/Å, so either may be a shelf and no true minimum.", "top_above_the_reactants_eV": {"rev-vdW-DF2": 0.14, "r²SCAN+rVV10": 0.13, "optB88-vdW": 0.17, "RPBE": 0.15, "range": "0.04 eV, 27% of their mean size (0.04 eV without RPBE)"}, "reaction_energy_eV": {"rev-vdW-DF2": -0.95, "r²SCAN+rVV10": -1.09, "optB88-vdW": -0.9, "RPBE": -0.98, "range": "0.19 eV, 19% of their mean size (0.19 eV without RPBE)", "signs": "agree"}, "rates": {"about": "By transition-state theory, at kT/h over the highest in free energy of the top and the two sides, with no tunnelling, diffusion or count of equivalent paths. Where two fragments meet, a constant is per site, and is to be multiplied by both coverages. The adsorbate's atoms vibrate harmonically on a rigid slab, with imaginary modes and those under 50 cm⁻¹ raised to that, which understates the entropy of what is loosely bound.", "°C": [200, 300, 400], "forward": {"rev-vdW-DF2_zero_point_change_to_the_top_eV": -0.09, "rev-vdW-DF2_prefactor_over_the_top_at_300_°C_per_s": "4.9e+12", "log10_rate_constant_per_s": {"rev-vdW-DF2": [12.2, 12.3, 12.4], "r²SCAN+rVV10": [12.2, 12.3, 12.4], "optB88-vdW": [11.8, 12.0, 12.1], "RPBE": [12.0, 12.2, 12.3], "range": [0.4, 0.3, 0.3], "range_without_RPBE": [0.4, 0.3, 0.3]}}, "backward": {"rev-vdW-DF2_zero_point_change_to_the_top_eV": 0.0, "rev-vdW-DF2_prefactor_over_the_top_at_300_°C_per_s": "7.0e+12", "log10_rate_constant_per_s": {"rev-vdW-DF2": [1.3, 3.3, 4.8], "r²SCAN+rVV10": [-0.2, 2.1, 3.7], "optB88-vdW": [1.4, 3.4, 4.8], "RPBE": [0.7, 2.9, 4.4], "range": [1.6, 1.3, 1.1], "range_without_RPBE": [1.6, 1.3, 1.1]}}}, "in_rev-vdW-DF2": {"apart": {"CHCHCHCHCHCH*": "C to 3 W (×2); C to 2 W (×3); C to 1 W; H to 1 W", "CHCHCHCHCCH*": "C to 3 W (×3); C to 1 W (×2); C to 2 W; H to 1 W", "H*": "H to 3 W"}, "along_the_path": {"before": {"eV_against_the_top_on_the_structures_mesh": -0.05, "parting_C3–H4_Å": 1.19, "bonded": "C to 3 W (×2); C to 2 W (×2); H to 1 W (×2); C to 1 W (×2)"}, "top": {"eV_against_the_top_on_the_structures_mesh": 0.0, "parting_C3–H4_Å": 1.41, "bonded": "C to 3 W (×2); C to 2 W (×2); H to 1 W (×2); C to 1 W (×2)"}, "after": {"eV_against_the_top_on_the_structures_mesh": -1.06, "parting_C3–H4_Å": 3.08, "bonded": "C to 3 W (×3); H to 3 W; C to 1 W (×2); C to 2 W; H to 1 W"}}, "at_the_top": {"bonds_to_the_slab_Å": {"C1–W(s)": [2.21, 2.27, 2.41], "C3–W(s)": [2.13, 2.26], "H4–W(s)": [1.83], "C5–W(s)": [2.21], "C7–W(s)": [2.47, 2.51], "C9–W(s)": [2.24], "C11–W(s)": [2.16, 2.29, 2.34], "H12–W(s)": [2.07]}, "own_bonds_Å": {"C1–C3": 1.46, "C3–C5": 1.44, "C5–C7": 1.48, "C7–C9": 1.45, "C9–C11": 1.45, "C11–H12": 1.15}, "bader_charge_e": -2.27, "bader_charges_e": {"C1": -0.67, "C3": -0.43, "C5": -0.15, "C7": -0.23, "C9": -0.17, "C11": -0.67}, "work_function_eV": {"clean": 5.02, "with_it": 4.4}, "d_band_centre_of_the_bonded_atoms_when_clean_eV": 0.0, "largest_move_of_a_slab_atom_Å": 0.13, "wavenumbers_cm-1": "613i 189 229 287 297 334 397 443 461 484 499 520 605 633 714 718 738 788 814 871 936 968 1046 1073 1154 1167 1193 1298 1330 1337 1682 2433 2804 2930 3046 3077", "structure_Å": "C1 0.00 0.00 1.59; H2 -0.48 0.36 2.52; C3 0.74 -1.26 1.68; H4 -0.11 -2.39 1.76; C5 1.97 -1.76 2.23; H6 2.59 -1.16 2.90; C7 2.20 -3.21 2.08; H8 1.33 -3.83 2.39; C9 3.49 -3.84 2.25; H10 3.58 -4.68 2.94; C11 4.67 -3.32 1.58; H12 5.57 -3.90 2.00; W(s) 1.30 0.87 0.04; W(s) -0.60 -1.79 0.10; W(s) -1.45 0.82 0.05; W(s) 2.22 -1.74 0.03; W(s) 3.16 -4.32 0.09; W(s) 5.94 -4.40 0.02; W(s) 4.96 -1.78 0.09"}}, "run_times": ["a search for a fragment's poses with the learned potential PET-MAD (76 atoms): 340 s on 16 vCPUs (AMD EPYC).", "a search for a step's saddles with the learned potential PET-MAD (76 atoms): 380 s on 16 vCPUs (Intel Xeon).", "rev-vdW-DF2 search for a saddle and its ends in our DFT code, with the learned potential PET-MAD choosing the steps, 2 runs (76 atoms): 1,249 to 1,513 s each on 16 vCPUs (Intel Xeon).", "rev-vdW-DF2 relaxation of a slab in our DFT code (64 atoms): 78 s on 16 vCPUs (Intel Xeon).", "rev-vdW-DF2 single point on a slab in our DFT code, with a search for lower electronic states, 3 runs (64 to 76 atoms): 35 to 475 s each on 16 vCPUs (AMD EPYC, Intel Xeon).", "r²SCAN+rVV10 single point on a slab in our DFT code, with a search for lower electronic states, 2 runs (64 to 76 atoms): 196 to 742 s each on 16 vCPUs (Intel Xeon).", "optB88-vdW single point on a slab in our DFT code, with a search for lower electronic states, 2 runs (64 to 76 atoms): 75 to 114 s each on 16 vCPUs (AMD EPYC).", "RPBE single point on a slab in our DFT code, with a search for lower electronic states, 2 runs (64 to 76 atoms): 36 to 43 s each on 16 vCPUs (AMD EPYC).", "searches for saddles and their ends with a learned potential, and not DFT (76 atoms): 17 s on one shared H100.", "rev-vdW-DF2 force constants of an adsorbate by finite differences in our DFT code, 2 runs (76 atoms): 975 to 2,226 s each on 16 vCPUs (AMD EPYC, Intel Xeon)."]}